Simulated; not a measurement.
{"formula": "Rb2MnTe2", "space_group": "Ibam", "property": "magnetic ground state among collinear orders", "method": {"name": "r²SCAN+rVV10", "program": "dft", "known_error": "On insulators without a U in our tests, it told rightly whether a magnet has a net moment or is an antiferromagnet in 124 of 135, missed measured ordered moments by 0.4 μB on average, and gave an order to 9 of 22 that really have none. Its competing phases and elements may have used one too. Put on one zero, their energies agreed within 0.13 meV per atom in nine of ten, but about one magnetic run in fifty ended in another state."}, "notes": ["The moments are spins alone, and a site's is that within a sphere whose radius is about 0.4 of its atom's shortest bond.", "The values with spin–orbit coupling rest on a further run, with no atom moved and the spins started along c. All the others leave it out.", "Without a U, the gap in r²SCAN+rVV10 of a compound with moments on an open d shell can be several times too narrow.", "With spin–orbit coupling a gap in r²SCAN+rVV10 is usually too narrow, so it needn't be nearer the real one than the gap without."], "caution": "Some of these results are doubtful; see the notes after them.", "structure": {"cell": {"a": 7.63, "b": 14.612, "c": 6.951}, "sites": [["Rb", "8j", 0.173, 0.3558, 0], ["Mn", "4a", 0, 0, 0.25], ["Te", "8j", 0.1921, 0.105, 0]], "relaxed_in": "r²SCAN+rVV10", "starting_structure": "a measured one from the Crystallography Open Database"}, "values": {"magnetic_order": "antiferromagnetic", "kind_of_order_is_decided_in_this_method": true, "net_moment_μB_per_formula_unit": 0.0, "site_moments_μB": {"Mn": [4.31, -4.31]}, "with_spin_orbit": {"sizes_of_spin_moments_μB": {"Mn": 4.31}}, "without_it_on_the_same_k_points": {"sizes_of_spin_moments_μB": {"Mn": 4.31}}, "list_of_orders": [{"order": "the ground state's order (spins opposed in all of the Mn–Mn pairs at 3.53 Å, none at 7.60 Å and all at 8.24 Å)", "energy_meV_per_magnetic_atom": -104}, {"order": "spins opposed in all of the Mn–Mn pairs at 3.53 Å, all at 7.60 Å and half at 8.24 Å", "energy_meV_per_magnetic_atom": -104}, {"order": "spins opposed in all of the Mn–Mn pairs at 3.53 Å, none at 7.60 Å and none at 8.24 Å", "energy_meV_per_magnetic_atom": -104}, {"order": "spins opposed in half of the Mn–Mn pairs at 3.53 Å, none at 7.60 Å and half at 8.24 Å", "energy_meV_per_magnetic_atom": -54}, {"order": "parallel spins", "energy_meV_per_magnetic_atom": 0}]}, "ground_state": {"method": "r²SCAN+rVV10", "program": "dft", "energy_above_hull_meV_per_atom": 0}, "notes_on_the_results": {"notes": ["By their coarse meshes of k-points, the list's energies can be several meV off.", "Spins are opposed in all of the Mn–Mn pairs at 3.48 Å. The spins form alternating (011) layers, 3.1 Å apart.", "This is the lowest state found from eight collinear starts. The list's distances and energies, per Mn, are from rougher runs with fewer k-points, on the structure relaxed from parallel spins. With the two compared states relaxed and with the full k-points, this state lies 111 meV per Mn below parallel spins. The list leaves out further states, from −54 up."]}}